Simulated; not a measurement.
{"formula": "La2Pd4AuGe3", "space_group": "P-4m2", "property": "Bader charges", "method": {"name": "r²SCAN, with Bader's analysis of the density", "program": "our DFT code", "known_error": "In our tests on over 100 crystals, our DFT code's and VASP's mean charges of an element differed by 0.01 e in the median, and by about 0.3 e at most, in perchlorates, where our DFT code's match a calculation with all the electrons."}, "notes": ["Sites are numbered by element in the order of the structure's list, and are given only where an element's atoms differ by 0.05 e or more.", "A Bader charge is not an oxidation state: in a salt it's usually smaller, and in an alloy it also counts how the atoms share the space.", "Our own script averages the atoms' charges, and gives any maximum of the density on a bond between two like atoms of a non-metal or metalloid to those atoms.", "Electrons between the atoms, as in an electride, count as an atom's unless the density has a maximum there.", "The values leave out spin–orbit coupling."], "structure": {"cell": {"a": 4.39, "c": 10.323}, "sites": [["La", "2g", 0, 0.5, 0.2557], ["Pd", "1a", 0, 0, 0], ["Pd", "1b", 0.5, 0.5, 0], ["Pd", "2g", 0, 0.5, 0.6435], ["Au", "1c", 0.5, 0.5, 0.5], ["Ge", "1d", 0, 0, 0.5], ["Ge", "2g", 0, 0.5, 0.8788]], "relaxed_in": "r²SCAN", "starting_structure": "a calculated one from the Alexandria database"}, "values": {"mean_charges_e": {"La": 1.66, "Pd": -0.65, "Au": -0.59, "Ge": -0.05}, "charges_of_unlike_sites_e": {"Pd1": -0.61, "Pd2": -0.62, "Pd3": -0.67, "Ge1": -0.12, "Ge2": -0.01}, "mean_basin_volumes_Å3": {"La": 21.7, "Pd": 20.1, "Au": 21.5, "Ge": 17.9}}, "ground_state": {"method": "r²SCAN", "program": "our DFT code", "energy_above_hull_meV_per_atom": 42, "magnetic_order": "none"}, "run_times": {"this_property": ["Our DFT code, r²SCAN single point with Bader charges (10 atoms, 432 k-points): 42 s on 4 vCPUs (AMD EPYC)."]}}